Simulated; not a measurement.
{"formula": "SrSc2S4", "space_group": "Pnma", "property": "spin–orbit splittings at the band edges", "method": {"name": "r²SCAN with spin–orbit coupling", "program": "dft", "known_error": "In our tests on 11 semiconductors with no atom heavier than tellurium, r²SCAN's split-off energies were typically 5% under the measured ones (in Carrier and Wei, arXiv:cond-mat/0403409), while its gaps are usually too narrow, and its spin splittings have had only one test against measurement (Sakano et al., arXiv:1205.3005)."}, "notes": ["The bands, and so the gap, were made self-consistent with spin–orbit coupling, with no atom moved.", "The crystal has an inversion, which with time reversal keeps every level twofold, so no band's spins are split.", "The remaining notes are on the crystal's structure and ground state.", "The gap in r²SCAN is typically 20 to 30% too narrow, by our tests."], "values": {"r²SCAN_gap_without_the_coupling_eV": 1.72, "r²SCAN_gap_with_the_coupling_eV": 1.71, "valence_top_at": "Γ", "conduction_bottom_at": "Γ", "valence_spin_splitting_meV": 0, "valence_spin_splitting_coefficient_α_eV_Å": 0, "conduction_spin_splitting_meV": 0, "conduction_spin_splitting_coefficient_α_eV_Å": 0}, "structure": {"cell": {"a": 11.692, "b": 3.793, "c": 13.707}, "sites": [["Sr", "4c", 0.2392, 0.25, 0.1661], ["Sc", "4c", 0.0598, 0.25, 0.3903], ["Sc", "4c", 0.0811, 0.25, 0.9014], ["S", "4c", 0.0863, 0.25, 0.5747], ["S", "4c", 0.2964, 0.25, 0.8398], ["S", "4c", 0.3777, 0.25, 0.5269], ["S", "4c", 0.4721, 0.25, 0.2844]], "relaxed_in": "r²SCAN", "starting_structure": "a measured one from the Crystallography Open Database"}, "ground_state": {"method": "r²SCAN", "program": "dft", "energy_above_hull_meV_per_atom": 0, "magnetic_order": "none"}, "notes_on_the_results": {"notes": ["Without the coupling, neither edge is a threefold level that lies clear of the other bands, so no split-off energy is given."]}, "run_times": {"this_property": ["r²SCAN+SOC single point with band energies (28 atoms, 20 k-points, with a search for the band edges over many further k-points): 39 s on 16 vCPUs (AMD EPYC)."]}}